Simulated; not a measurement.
{"material": "amorphous SiO₂/largely crystalline HfO₂ with an oxide layer of 75% C and 25% La", "family": "dipole layers between amorphous silica and largely crystalline hafnia", "design": {"dopant": "La", "codopant": "C", "share": 75}, "added_cations_1e14_per_cm2": {"C": 5.44, "La": 1.81}, "method": "Learned potentials made this structure. NEP89 quenched the two films, and PET-MAD relaxed them, and then, with every mass set to 25 u, melted the middle of the stack at 5000 K, held it at 3200 K for 4.5 ps, cooled it to 1400 K in 9 ps and then to 100 K, and relaxed it. r²SCAN at 500 eV (PAW, Γ point, dipole correction) then relaxed it for up to 12 steps, towards 0.12 eV/Å. Atoms tagged 0 stayed where the potentials put them, and those tagged 2 moved as one body. The undoped stacks' and crystalline oxides' values were calculated beforehand in the DFT code, with the same PAW files. A threshold shift is the vacuum step of a blank, which is the same stack with a layer of HfO₂, less this stack's. In trials with C alone, no chain of bonds joined the silica to the hafnia in 12 of 16 cells. The shift of such a cell is that of two separate faces with the oxide between them, and not of a bonded gate stack. About half of the carbon was free CO₂.", "check_against_measurements": "This method missed its check: for six elements, differences between mean shifts were 0.32 V off, where 0.25 was allowed and predicting no change gives 0.44. That supports a large change's direction, and not its size. The other quantities are unchecked.", "limits": "There is no silicon channel, gate metal or fixed charge, and the layer was put at the interface by hand. The potentials have no explicit long-range electrostatics. PET-MAD's energies favour large dipoles more than r²SCAN's do, so it probably exaggerates differences between layers. The slab's free faces can set its gap. The melt's height is fixed by an assumed volume for each oxide, which the added thickness mostly repeats.", "note": "This is one small glass. Its step scatters from glass to glass by 0.6 to 1.2 V, depending on the layer, so only the mean of many is a prediction. A state's shares are as the DFT code divides it among the atoms, and another division would give other shares.", "zero_of_the_shifts": "The blank only adds HfO₂ to HfO₂, which should shift nothing, yet its vacuum step lies 0.26 ± 0.05 V from that of the stack with no layer, for an unknown cause. So the zero of these shifts is unsure by about that much, and those from the blank were mostly more negative than the measured ones.", "r2SCAN": {"vacuum_step_hafnia_less_silica_eV": -2.29, "slab_gap_eV": 3.371, "highest_filled_state_shares": {"O": 0.95, "Si": 0.01, "Hf": 0.01, "C": 0.03, "La": 0.0}, "lowest_empty_state_shares": {"O": 0.39, "Si": 0.0, "Hf": 0.61, "C": 0.0, "La": 0.0}, "threshold_shift_V": 1.374, "largest_force_left_eV_per_angstrom": 0.505, "dopants": {"C": {"effective_coordination_number": 2.41, "oxygen_bond_angstrom": 1.219, "share_of_its_oxygens_on_Si": 0.13, "share_of_its_oxygens_on_Hf": 0.33}, "La": {"effective_coordination_number": 4.78, "oxygen_bond_angstrom": 2.344, "share_of_its_oxygens_on_Si": 0.18, "share_of_its_oxygens_on_Hf": 0.55}}, "Si_O_Si_bridges": 46, "oxygens_on_one_Si": 4, "O_O_bonds": 0}, "structure_from_the_learned_potentials": {"cell_angstrom": [10.5, 10.5, 31.0], "elements": "O O O O O O O O O O Si O O Si O Si O Si Si Si O O Si O Si Si O O O O O O O O O Si Si Si Si O O O O Si Si Si Si O O O O O O Si O Si Si Si O Si Si O O O Si O O O O O O O O O Hf O O Hf O O O O Hf Hf O Hf Hf O O O O O O O Hf Hf Hf O O O Hf O O O O Hf O O O O O Hf Hf O O O O Hf O O O Hf Hf O O Hf Hf O O O Hf O Hf O O Hf Hf O Hf O Hf O O O C La C O O O C O C O O O C O O O La O C O O O O", "tags": "11111101011001100110110011000111111010000000110010101101010001010100000021221212222211112112111112211221111222121222221121212211222221111121221111111111111111111111111", "positions_angstrom": [[0.253, 5.673, 17.028], [3.622, 7.03, 12.9], [9.647, 0.043, 13.668], [1.187, 0.534, 10.488], [9.9, 5.262, 11.454], [0.395, 4.365, 13.753], [4.453, 9.65, 7.129], [9.248, 10.269, 11.128], [8.537, 1.467, 6.68], [8.148, 6.988, 10.901], [3.509, 5.598, 12.116], [7.376, 3.233, 5.367], [0.946, 4.693, 7.369], [3.621, 2.744, 12.907], [5.588, 0.196, 10.955], [6.876, 3.673, 9.291], [5.668, 2.308, 6.892], [5.613, 0.343, 12.572], [1.536, 2.12, 10.688], [7.638, 4.477, 6.408], [7.591, 4.579, 10.385], [6.979, 2.107, 9.758], [7.037, 1.801, 6.152], [3.736, 7.984, 9.188], [1.658, 4.135, 14.768], [10.329, 10.305, 9.927], [4.227, 7.091, 6.781], [0.634, 2.072, 6.96], [2.06, 8.692, 7.262], [7.869, 8.785, 12.652], [2.552, 2.888, 14.159], [4.228, 5.881, 10.701], [7.195, 0.699, 12.865], [0.448, 2.899, 11.605], [10.449, 9.867, 15.628], [10.15, 5.696, 7.393], [7.047, 7.659, 11.863], [1.544, 3.213, 7.698], [5.978, 0.838, 9.539], [6.539, 0.26, 5.775], [0.088, 8.867, 9.095], [5.784, 6.479, 8.758], [7.687, 3.846, 7.906], [4.573, 2.698, 8.018], [4.888, 7.832, 13.621], [4.88, 7.115, 9.923], [0.469, 8.68, 7.512], [9.09, 5.178, 6.267], [5.839, 8.042, 10.832], [5.279, 3.87, 8.933], [5.062, 9.429, 13.178], [10.352, 9.984, 6.737], [2.923, 2.265, 11.51], [8.486, 10.257, 12.561], [9.738, 0.863, 8.867], [0.56, 4.426, 12.148], [5.798, 6.813, 7.15], [8.82, 5.645, 10.347], [4.536, 1.378, 8.974], [9.944, 0.983, 7.267], [3.575, 8.362, 7.599], [6.208, 6.972, 13.087], [6.461, 5.6, 6.321], [2.456, 5.459, 15.06], [6.073, 9.755, 6.992], [4.751, 1.602, 13.163], [9.519, 5.755, 8.886], [6.605, 8.215, 6.84], [3.15, 3.108, 7.357], [6.627, 10.364, 8.408], [1.504, 2.949, 9.286], [10.481, 7.232, 6.995], [4.723, 1.267, 23.816], [1.354, 4.85, 19.852], [1.221, 7.988, 25.205], [1.218, 9.242, 23.622], [9.728, 8.033, 21.093], [6.47, 5.404, 24.105], [3.081, 10.078, 21.767], [1.223, 6.517, 23.817], [6.469, 4.029, 25.575], [8.217, 9.244, 23.622], [9.97, 5.406, 24.105], [4.723, 2.737, 25.207], [6.767, 7.923, 21.288], [1.212, 3.722, 21.518], [3.008, 6.05, 19.965], [2.982, 6.494, 18.094], [8.22, 6.52, 23.815], [10.013, 5.131, 21.904], [8.19, 0.0, 20.033], [1.224, 3.991, 23.625], [1.693, 7.442, 20.572], [6.41, 10.437, 21.955], [4.656, 3.535, 21.534], [9.996, 1.186, 20.165], [6.245, 6.193, 20.377], [2.972, 1.589, 25.633], [2.97, 4.03, 25.583], [6.207, 6.37, 18.001], [8.315, 3.844, 21.425], [9.966, 1.591, 25.632], [2.973, 6.841, 25.633], [9.942, 2.613, 21.693], [6.824, 1.513, 17.921], [8.63, 2.0, 17.323], [4.769, 4.829, 19.939], [6.47, 9.281, 25.58], [8.221, 1.272, 23.806], [4.721, 6.519, 23.814], [2.995, 5.041, 21.951], [9.968, 0.154, 24.106], [2.786, 1.099, 20.262], [6.469, 6.838, 25.632], [9.971, 6.84, 25.631], [4.727, 9.244, 23.62], [4.718, 3.992, 23.624], [2.97, 0.155, 24.105], [8.387, 2.582, 19.692], [9.952, 10.436, 22.019], [1.22, 1.267, 23.822], [4.931, 9.085, 21.504], [4.722, 7.988, 25.205], [3.376, 0.084, 18.517], [2.971, 9.282, 25.574], [8.221, 2.738, 25.201], [6.598, 1.35, 19.883], [6.397, 5.162, 22.024], [8.221, 3.996, 23.619], [6.475, 1.588, 25.63], [8.22, 7.989, 25.206], [9.969, 4.032, 25.576], [6.473, 0.152, 24.104], [2.906, 2.465, 21.852], [1.254, 2.301, 19.933], [1.014, 8.994, 21.509], [8.234, 9.263, 21.55], [8.026, 5.342, 19.98], [1.221, 2.74, 25.209], [5.226, 9.968, 19.622], [2.972, 5.402, 24.11], [9.966, 9.282, 25.577], [1.102, 10.29, 20.064], [6.576, 2.698, 21.499], [4.37, 9.778, 18.535], [10.14, 6.294, 19.583], [5.578, 5.671, 17.295], [4.621, 2.022, 20.061], [4.461, 7.378, 20.621], [7.768, 8.516, 16.059], [8.098, 5.547, 14.607], [9.435, 3.932, 17.314], [0.005, 4.466, 16.832], [9.938, 0.988, 18.177], [8.814, 8.123, 18.086], [4.586, 8.882, 17.746], [8.299, 8.334, 17.06], [8.953, 1.051, 15.537], [4.616, 7.758, 15.179], [7.439, 4.795, 15.2], [2.654, 7.418, 16.172], [8.779, 6.292, 14.047], [9.711, 0.115, 15.022], [4.992, 4.968, 16.613], [1.964, 5.179, 11.833], [4.227, 4.256, 12.73], [0.805, 3.646, 16.155]]}, "structure_after_r2SCAN": {"cell_angstrom": [10.5, 10.5, 31.0], "elements": "O O O O O O O O O O Si O O Si O Si O Si Si Si O O Si O Si Si O O O O O O O O O Si Si Si Si O O O O Si Si Si Si O O O O O O Si O Si Si Si O Si Si O O O Si O O O O O O O O O Hf O O Hf O O O O Hf Hf O Hf Hf O O O O O O O Hf Hf Hf O O O Hf O O O O Hf O O O O O Hf Hf O O O O Hf O O O Hf Hf O O Hf Hf O O O Hf O Hf O O Hf Hf O Hf O Hf O O O C La C O O O C O C O O O C O O O La O C O O O O", "tags": "11111101011001100110110011000111111010000000110010101101010001010100000021221212222211112112111112211221111222121222221121212211222221111121221111111111111111111111111", "positions_angstrom": [[0.591, 4.758, 17.337], [3.74, 6.851, 13.012], [9.756, -0.124, 13.641], [1.219, 0.5, 10.443], [9.956, 5.153, 11.466], [0.503, 4.268, 13.803], [4.453, 9.65, 7.129], [9.272, 10.244, 11.116], [8.537, 1.467, 6.68], [8.225, 6.933, 10.909], [3.585, 5.492, 12.127], [7.376, 3.233, 5.367], [0.946, 4.693, 7.369], [3.716, 2.596, 12.788], [5.655, 0.116, 10.938], [6.876, 3.673, 9.291], [5.668, 2.308, 6.892], [5.699, 0.203, 12.559], [1.592, 2.073, 10.652], [7.638, 4.477, 6.408], [7.623, 4.546, 10.392], [6.969, 2.108, 9.764], [7.037, 1.801, 6.152], [3.736, 7.984, 9.188], [1.756, 3.792, 14.749], [10.341, 10.297, 9.914], [4.227, 7.091, 6.781], [0.634, 2.072, 6.96], [2.06, 8.692, 7.262], [7.927, 8.692, 12.648], [2.603, 2.63, 13.987], [4.215, 5.861, 10.694], [7.269, 0.588, 12.88], [0.551, 2.813, 11.652], [10.688, 9.278, 15.339], [10.15, 5.696, 7.393], [7.102, 7.568, 11.861], [1.544, 3.213, 7.698], [5.978, 0.838, 9.539], [6.539, 0.26, 5.775], [0.088, 8.867, 9.095], [5.784, 6.479, 8.758], [7.687, 3.846, 7.906], [4.573, 2.698, 8.018], [5.011, 7.689, 13.669], [4.874, 7.098, 9.925], [0.469, 8.68, 7.512], [9.09, 5.178, 6.267], [5.869, 7.957, 10.861], [5.279, 3.87, 8.933], [5.166, 9.285, 13.192], [10.352, 9.984, 6.737], [3.037, 2.182, 11.37], [8.561, 10.151, 12.564], [9.738, 0.863, 8.867], [0.628, 4.344, 12.183], [5.798, 6.813, 7.15], [8.875, 5.582, 10.363], [4.536, 1.378, 8.974], [9.944, 0.983, 7.267], [3.575, 8.362, 7.599], [6.326, 6.841, 13.098], [6.461, 5.6, 6.321], [2.645, 4.987, 15.278], [6.073, 9.755, 6.992], [4.822, 1.46, 13.108], [9.519, 5.755, 8.886], [6.605, 8.215, 6.84], [3.15, 3.108, 7.357], [6.627, 10.364, 8.408], [1.504, 2.949, 9.286], [10.481, 7.232, 6.995], [5.329, -0.289, 24.056], [1.96, 3.387, 20.056], [1.827, 6.432, 25.446], [1.824, 7.686, 23.862], [10.328, 6.557, 21.355], [7.076, 3.847, 24.345], [3.677, 8.57, 22.0], [1.829, 4.96, 24.058], [7.075, 2.473, 25.816], [8.823, 7.688, 23.863], [10.576, 3.849, 24.345], [5.329, 1.18, 25.447], [7.375, 6.437, 21.507], [1.825, 2.242, 21.726], [3.607, 4.595, 20.086], [3.729, 5.168, 18.275], [8.826, 4.963, 24.055], [10.623, 3.609, 22.156], [8.782, -1.421, 20.271], [1.83, 2.435, 23.866], [2.286, 5.99, 20.717], [7.02, 8.915, 22.231], [5.227, 2.045, 21.758], [10.607, -0.276, 20.328], [6.825, 4.696, 20.635], [3.578, 0.033, 25.873], [3.576, 2.474, 25.824], [6.861, 4.879, 18.264], [8.92, 2.358, 21.68], [10.572, 0.034, 25.873], [3.578, 5.284, 25.873], [10.56, 1.105, 21.894], [7.364, 0.273, 18.189], [9.165, 0.909, 17.685], [5.348, 3.341, 20.169], [7.076, 7.724, 25.821], [8.827, -0.284, 24.047], [5.327, 4.963, 24.054], [3.595, 3.518, 22.182], [10.574, -1.402, 24.346], [3.391, -0.412, 20.493], [7.075, 5.282, 25.872], [10.576, 5.284, 25.871], [5.333, 7.687, 23.86], [5.324, 2.435, 23.864], [3.576, -1.402, 24.345], [9.004, 1.188, 19.935], [10.559, 8.938, 22.251], [1.826, -0.289, 24.062], [5.546, 7.569, 21.767], [5.328, 6.432, 25.445], [3.985, -1.673, 18.815], [3.577, 7.725, 25.814], [8.827, 1.182, 25.442], [7.184, -0.084, 20.094], [6.967, 3.65, 22.27], [8.827, 2.44, 23.86], [7.081, 0.031, 25.87], [8.826, 6.432, 25.446], [10.575, 2.476, 25.817], [7.079, -1.405, 24.345], [3.494, 0.931, 22.084], [1.891, 0.815, 20.133], [1.616, 7.504, 21.72], [8.834, 7.804, 21.781], [8.605, 3.86, 20.271], [1.827, 1.184, 25.45], [5.905, 8.51, 19.909], [3.578, 3.846, 24.35], [10.572, 7.725, 25.818], [1.674, 8.804, 20.255], [7.158, 1.208, 21.719], [5.128, 8.231, 18.814], [10.688, 4.832, 19.831], [6.277, 4.296, 17.426], [5.185, 0.537, 20.258], [5.048, 5.889, 20.866], [8.259, 7.912, 16.707], [8.806, 5.757, 14.812], [10.026, 2.863, 17.723], [0.357, 3.57, 17.01], [10.441, -0.316, 18.328], [9.357, 6.886, 18.477], [5.525, 7.434, 17.975], [8.808, 7.418, 17.588], [9.258, 0.466, 15.725], [4.829, 7.596, 15.244], [8.31, 4.975, 15.522], [3.367, 6.638, 16.597], [9.311, 6.543, 14.136], [9.936, -0.361, 14.96], [5.766, 3.709, 16.591], [2.027, 5.103, 11.887], [4.307, 4.121, 12.673], [0.936, 2.973, 15.992]]}, "run_times": ["melt and quench of 2 cells with the learned potential PET-MAD, 64 runs (167 atoms): 2,798 to 6,594 s each on 4 vCPUs (AMD EPYC, Intel Xeon).", "r²SCAN relaxation, 121 runs (167 atoms): 194 to 1,022 s each on 16 vCPUs (AMD EPYC, Intel Xeon).", "HSE06 single point, 4 runs (167 atoms): 457 to 934 s each on 16 vCPUs (AMD EPYC, Intel Xeon)."]}